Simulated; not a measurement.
{"formula": "CsPbF3", "space_group": "Pm-3m", "property": "Seebeck coefficient against doping and temperature", "of": {"carriers": "electrons"}, "method": {"name": "Boltzmann equation at a constant relaxation time, on HSE06's bands with spin–orbit coupling, as our own script fitted them to its levels and r²SCAN's", "program": "The DFT code and BoltzTraP2 26.3.1", "known_error": "In our only tests with gaps over 1 eV in r²SCAN, on three oxides and TiCoSb, whose gaps reach 2.2 eV, it fell short of all 14 measured coefficients, typically by a third."}, "notes": ["BoltzTraP2 interpolated the bands from 45 k-points that symmetry leaves distinct, and misses further points near the edges by about 1 meV.", "Each mass is that of one parabolic band with as many electrons and the same conductivity or Seebeck coefficient.", "While one sign of carrier conducts, the coefficient depends on how the relaxation time changes with energy, and not on its length. The second set of values has scattering in proportion to the density of states, which in doped crystals missed measurements by more, nearly always falling short, and sometimes had the wrong sign.", "The highest power factor is sought among the dopings of 10¹⁷ to 10²¹ per cm³ that give the coefficient the carriers' own sign, and leave the Fermi level within 0.5 eV of the gap.", "Doping only moves the Fermi level in the static crystal's bands, which is crude at 10²¹ per cm³. Phonon drag and polarons are left out, and whether the crystal can be so doped or so heated isn't calculated.", "The remaining notes are on the crystal's structure and ground state.", "A real form can lie above another if it is made at high pressure or temperature. DFT can also misrank two forms, as r²SCAN puts rutile above anatase, and hcp Co above bcc.", "Without spin–orbit coupling, the gap in r²SCAN of a halide of Tl or Pb is typically about 10% too narrow.", "With spin–orbit coupling a gap in r²SCAN is usually too narrow, so it needn't be nearer the real one than the gap without."], "caution": "Some of these results are doubtful; see the notes after them.", "values": {"net_doping_per_cm3": [1e+18, 1e+19, 1e+20, 1e+21], "seebeck_coefficient_microvolt_per_K": {"300 K": [-371, -184, -56, null], "600 K": [-464, -270, -106, null], "900 K": [-520, -324, -147, null]}, "seebeck_coefficient_with_scattering_by_density_of_states_microvolt_per_K": {"300 K": [-320, -140, -30, null], "600 K": [-410, -218, -64, null], "900 K": [-462, -267, -95, null]}, "conductivity_over_relaxation_time_1e18_per_ohm_m_s": {"300 K": [0.07, 0.69, 6.1, null], "600 K": [0.066, 0.65, 5.9, null], "900 K": [0.062, 0.61, 5.7, null]}, "fermi_level_above_the_conduction_band_bottom_eV": {"300 K": [-0.05, 0.03, 0.18, null], "600 K": [-0.15, -0.02, 0.17, null], "900 K": [-0.28, -0.09, 0.15, null]}, "conductivity_mass_in_electron_masses": {"300 K": [0.4, 0.41, 0.46, null], "600 K": [0.43, 0.43, 0.47, null], "900 K": [0.46, 0.46, 0.5, null]}, "seebeck_mass_in_electron_masses": {"300 K": [0.39, 0.39, 0.41, null], "600 K": [0.4, 0.4, 0.42, null], "900 K": [0.41, 0.41, 0.43, null]}, "highest_power_factor_over_relaxation_time_1e10_W_per_m_K2_s": {"300 K": 2.5, "600 K": 6.9, "900 K": 12}, "doping_at_that_power_factor_per_cm3": {"300 K": 2e+19, "600 K": 6e+19, "900 K": 1e+20}, "seebeck_coefficient_at_that_power_factor_microvolt_per_K": {"300 K": -131, "600 K": -136, "900 K": -135}, "gap_of_these_bands_eV": 2.69}, "structure": {"cell": {"a": 4.832}, "sites": [["Cs", "1a", 0, 0, 0], ["Pb", "1b", 0.5, 0.5, 0.5], ["F", "3c", 0, 0.5, 0.5]], "relaxed_in": "r²SCAN", "starting_structure": "a measured one from the Crystallography Open Database"}, "ground_state": {"method": "r²SCAN", "program": "dft", "energy_above_hull_meV_per_atom": 13, "magnetic_order": "none"}, "notes_on_the_results": {"notes": ["The bands are r²SCAN's, corrected by a fit to HSE06's own levels at 28 k-points. Near the edges the fit misses a point that is left out of it by about 1 meV, on average.", "The bands have a gap of 2.69 eV, against a gap of 2.07 eV in r²SCAN with spin–orbit coupling.", "Within 0.3 eV of their bottom, the conduction bands have minima at R (one valley). Valleys with a barrier of under 15 meV between them count as one.", "A null Seebeck coefficient at one doping is where the Fermi level would lie over 0.5 eV beyond the gap, which wasn't calculated.", "The remaining notes are on the crystal's structure and ground state.", "The crystal lies 13 meV per atom above another structure of this formula, one built by analogy with a form of CsSnF₃, in space group Pnma."]}, "run_times": {"this_property": ["r²SCAN+SOC single point with band energies, 4 runs (5 atoms, 5×5×5 k-mesh): from 10 s (bands at 8 k-points) to 15 s (bands at 28 k-points) on 4 vCPUs (Intel Xeon), summing to 47 s.", "Gaussian-process model of a hybrid's correction to the bands, 2 runs: 1 s each on 4 vCPUs (AMD EPYC).", "HSE06+SOC single point with band energies (5 atoms, 54 k-points, bands at 20 k-points, light settings): 46 s on 16 vCPUs (Intel Xeon).", "BoltzTraP2, band interpolation and Boltzmann transport (5 atoms, 2 bands, 45 irreducible k-points): 3 s on 4 vCPUs (AMD EPYC).", "BoltzTraP2, band interpolation and search for valleys (5 atoms, 2 bands, 45 irreducible k-points): 3 s on 4 vCPUs (AMD EPYC).", "Together these used 16 vCPU-minutes."]}}